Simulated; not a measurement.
{"formula": "Cs2CuCl2F4", "space_group": "I4/mmm", "property": "refractive index and optical absorption", "method": {"name": "r²SCAN by independent particles, moved to HSE06's gap, without excitons, local fields, phonons or spin–orbit coupling", "program": "dft", "known_error": "We have no test on magnets, and in our tests on 54 other crystals with direct gaps over 1.2 eV, it missed the refractive index measured below the gap by 3% on average."}, "notes": ["The onsets share the error of HSE06's gap. In our tests on 44 magnetic insulators of 3d metals, HSE06 missed the measured gap, mostly an edge of absorption, by 0.7 eV on average, and was usually too wide.", "The remaining notes are on the crystal's structure and ground state.", "r²SCAN can choose the wrong magnetic order, or give one to a crystal that really has none."], "caution": "Some of these results are doubtful; see the notes after them.", "values": {"refractive_index_at_long_wavelengths": 1.78, "electronic_permittivity": 3.16, "refractive_index_at_589_nm": 1.85, "refractive_index_at_589_nm_by_polarisation": {"across c": 1.61, "along c": 2.27}, "birefringence_at_long_wavelengths": 0.52, "birefringence_at_589_nm": 0.664, "abbe_number": null, "onset_of_direct_absorption_at_1_per_μm_eV": 3.59, "onset_above_band_gap_eV": 0.9, "onset_of_direct_absorption_at_10_per_μm_eV": 3.82, "direct_absorption_at_589_nm_per_μm": 0, "efficiency_of_an_ideal_solar_cell_0.5_μm_thick_by_direct_absorption_percent": 0.7}, "structure": {"cell": {"a": 7.019, "c": 7.59}, "sites": [["Cs", "4d", 0, 0.5, 0.25], ["Cu", "2a", 0, 0, 0], ["Cl", "4e", 0, 0, 0.3637], ["F", "8h", 0.1876, 0.1876, 0]], "relaxed_in": "r²SCAN", "starting_structure": "a calculated one from the Alexandria database"}, "ground_state": {"method": "r²SCAN", "program": "dft", "energy_above_hull_meV_per_atom": 58, "magnetic_order": "antiferromagnetic"}, "notes_on_the_results": {"notes": ["Every transition is moved up by 1.63 eV, which makes the least direct gap 2.69 eV, as in HSE06. That is also its band gap.", "The transition across r²SCAN's least direct gap is forbidden or nearly so: its Kane energy 2|p|²/m is under 0.01 eV. The first transition at that point whose mean Kane energy is 1 eV or more lies 1.15 eV higher.", "Direct absorption that is under 1 per μm, but can still matter in a thick piece, begins at the least direct gap of 2.69 eV.", "Some polarisation reaches 1 per μm at 3.58 eV, and at 3.79 eV all of them do, a spread of 0.21 eV. By axis, it is first reached at 3.58 eV across c and 3.79 eV along c.", "Up to 10 eV, the mean ε₂, smoothed by 0.1 eV, has 5 peaks, of which the lowest in energy and the most prominent are 8.3 at 3.9 eV, 1.6 at 5.0 eV, 2.0 at 5.8 eV and 1.8 at 6.9 eV.", "The mean index rises by 0.0734 from 656 to 486 nm, for an Abbe number of 11.7, which doesn't count, since the crystal absorbs at or near those wavelengths.", "Sunlight (AM1.5G) offers 4.1 mA/cm² above the band gap of 2.69 eV, of which a film 500 nm thick on a mirror, with no reflection at its front, absorbs 0.3. With only the radiative loss of a perfect absorber with that gap, a film's efficiency would be 0.7%. That is as uncertain as the absorption near the edge.", "The shift exceeds the gap that it corrects, so the strength of the absorption near the edge is uncertain. Where that absorption is strong, the index is uncertain too, even at long wavelengths. In a magnet one shift for all transitions is crude, and those within an ion's own shell, which colour many such crystals, are missing. Local fields, which are strong in a molecule or a molecular ion, would lower the index most along its bonds, and can halve the birefringence.", "The order of its spins splits polarisations that the given structure makes alike, so the spread of the onsets is unsure, and the birefringence may owe something to that order.", "The remaining notes are on the crystal's structure and ground state.", "Without a U, the gap in r²SCAN of a compound with moments on an open d shell can be several times too narrow."]}, "run_times": {"this_property": ["HSE06 single point with band energies (18 atoms, 18 k-points, bands at 4 k-points, spin-polarised): 42 s on 16 vCPUs (Intel Xeon).", "r²SCAN single point with independent-particle optics (18 atoms, 108 k-points, 151 bands, k·p interpolation between the k-points, spin-polarised): 91 s on 16 vCPUs (Intel Xeon).", "r²SCAN single point with independent-particle optics (18 atoms, 108 k-points, 1 k-point for the optics, 26 empty bands, spin-polarised): 42 s on 16 vCPUs (Intel Xeon).", "Together these used 47 vCPU-minutes."]}}